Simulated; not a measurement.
{"formula": "MoSi2", "space_group": "I4/mmm", "property": "relaxed structure and ground state", "method": {"name": "rVV10", "program": "VASP 6.6.1", "in_general": "The crystal is relaxed with density functional theory in VASP, a plane-wave PAW code, using rVV10, a nonlocal van der Waals functional, with spin. DFT starts from a learned potential's guess (PET-MAD or PET-OMat) where that lies near the starting structure, and from the starting structure too where the guess goes far. A few collinear magnetic orders are tried wherever a moment survives, and the relaxation keeps the starting symmetry unless such an order lowers it. All this is at 0 K, for perfectly ordered crystals, without zero-point energy, spin–orbit coupling or a Hubbard U. VASP gives the energies, forces and stresses, and our own optimiser moves the atoms and the cell, with the stress corrected for the finite cutoff."}, "values": {"volume_Å3_per_atom": 13.78, "density_g_per_cm3": 6.11, "formation_energy_eV_per_atom": -0.344, "band_gap_eV": 0.0, "magnetic_order": "none"}, "structure": {"cell": {"a": 3.233, "c": 7.913}, "sites": [["Mo", "2a", 0, 0, 0], ["Si", "4e", 0, 0, 0.335]], "relaxed_in": "rVV10", "starting_structure": "a measured one from the Crystallography Open Database", "before_relaxation": {"space_group": "I4/mmm", "cell": {"a": 3.2, "c": 7.861}, "sites": [["Mo", "2a", 0, 0, 0], ["Si", "4e", 0, 0, 0.333]]}}, "measured": ["Measured at an unlisted temperature: a = 3.200 Å and c = 7.861 Å (Zeitschrift für Physikalische Chemie (Leipzig) 128, 39, 1927; COD 1010282). Cells that old were often given in kX units, and so may be 0.2% too short. The relaxed volume is 2.8% larger. In the measured cell, the relaxed fractional coordinates put every atom within 0.02 Å of its measured place."], "notes_on_the_results": {"notes": ["Relaxed MoSi₂: space group I4/mmm, 3 atoms in the primitive cell, 13.78 Å³ per atom, 6.11 g/cm³", "Neighbours: Mo has 10 Si (8 at 2.63 and 2 at 2.65 Å) and 4 Mo at 3.23 Å. Si has 5 Si (1 at 2.61 and 4 at 2.65 Å) and 5 Mo (4 at 2.63 and 1 at 2.65 Å).", "Formation energy: −0.344 eV per atom, from bcc Mo (space group Im-3m) and Si (space group Fd-3m).", "Magnetism: no moments. No lower state came from starting with parallel spins.", "Band gap (rVV10): none, so it is a metal. Its electrons could fill whole bands, but these overlap the next by at least 0.97 eV. The density of states at the Fermi level, averaged over about 0.1 eV, is 0.08 per eV per atom."]}, "run_times": {"this_calculation": ["VASP, rVV10 single point, 3 runs (3 atoms, light settings): from 18 s (128 k-points, spin-polarised) to 24 s (576 k-points, spin-polarised) on 16 vCPUs (AMD EPYC), summing to 60 s.", "The learned potential PET-OMat, finite-difference Hessian to precondition DFT's relaxation, 2 runs (3 atoms): 9 to 14 s each on 4 vCPUs (Intel Xeon).", "VASP, rVV10 relaxation, 2 runs (3 atoms): 73 s (512 k-points, 4 steps) and 99 s (3,087 k-points, 3 steps) on 16 vCPUs (AMD EPYC).", "VASP, rVV10 single point with band energies (3 atoms, 1,125 k-points, bands at 284 k-points): 39 s on 16 vCPUs (AMD EPYC).", "Together these used 74 vCPU-minutes."]}}